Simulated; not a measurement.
{"material": "P2₁/c HfO₂(11-1) on Im-3m Ta(100)", "what": "A dielectric film's permittivity, and the inverse capacitance of its ideal interface, calculated in r²SCAN+rVV10", "check_against_measurements": "The interface capacitance from this method failed its check against measurements, so it is only an ideal, abrupt interface's and shouldn't be taken for a real device's. On six measured capacitors it did worse than guessing, being about 60 m²/F too low for two of amorphous Al₂O₃, for which sapphire stood in, and from 7 too low to 9 too high for the others. The permittivities were far better than guessing, but also missed the bars that were set beforehand: the static one through a few crystals with soft modes, and the electronic one narrowly.", "cell": {"method": "Both lattices are from r²SCAN+rVV10 in VASP, and the electrode is strained to fit the film. This is the pair's smallest fit, whose faces needn't be those that would grow. The learned potential PET-MAD, with D3's dispersion, relaxed 32 placings and chose the endings and how the two lie. r²SCAN+rVV10 in our DFT code then relaxed the stack to 0.01 eV/Å, within any symmetry that it nearly had, and with the electrode's last 3 Å held where that potential left it. The DFT runs have no spin. It wasn't searched for unstable modes, and nothing tests whether the two would react.", "film": {"bulk_lattice_lengths_A": [5.093, 5.17, 5.267], "atoms": 84, "thickness_between_outer_atoms_A": 21.4, "plane_at_the_interface_before_relaxing": "2 O"}, "electrode": {"bulk_lattice_lengths_A": [3.294, 3.294, 3.294], "atoms": 24, "thickness_between_outer_atoms_A": 8.1, "plane_at_the_interface_before_relaxing": "4 Ta", "strain_in_the_plane": "+2.0% and −1.6%"}, "shortest_distance_across": "2.14 Å, from the electrode's Ta to the film's O"}, "definitions": "The permittivity is along the film's normal. For a film of thickness t, 1/C per area is t/(ε ε₀) plus this one interface's inverse capacitance, and a capacitor's other interface adds its own. t counts from where the film would begin if all its atoms had the density of its middle, and each Å by which that plane is moved into the film adds 11.29/ε m²/F. A negative value only means that the film acts thinner than t. The added oxide thickness is the same quantity in Å of SiO₂. The electrode's imperfect screening is included. A small part of that, the Fermi level's rise within its bands, was worked out from its levels outside the program. Here t counts from 0.95 Å above the electrode's highest atom. Our DFT code's own output counts t from the input's dielectric_boundary, midway between the two sides, and lacks that small part, so it prints another value.", "with_relaxed_ions": {"method": "r²SCAN+rVV10, on 5×4 k-points with 0.15 eV of Gaussian smearing. A charged sheet over the film draws in 3×10¹² electrons per cm², and the values come from a straight line through the potential's change in the film. The ions relax in its field, at 0 K, with the film free along its normal and in shear but clamped in its plane. Constant forces cancel those that the first relaxation left.", "program": "Our DFT code (PAW, 500 eV)", "known_error": "The permittivity was a median of 4% from measurements at room temperature, on 39 crystals, but four of the five measured above 30 came out 18 to 110% too high. The inverse capacitance failed its check, and in trials on about 40 stacks a thicker film, a tighter relaxation or an electrode's finer k-mesh moved it by up to 0.8 m²/F, but for one that then fell into another structure.", "errors_from_the_lines_bend_and_any_leak_alone": {"permittivity": 0.04, "inverse_capacitance_m2_per_F": 0.02}, "static_permittivity": 16.8, "inverse_interface_capacitance_m2_per_F": -0.5, "added_oxide_thickness_A": -0.2}, "with_frozen_ions": {"method": "r²SCAN+rVV10, on 5×4 k-points with 0.15 eV of Gaussian smearing. A charged sheet over the film draws in 3×10¹² electrons per cm², and the values come from a straight line through the potential's change in the film. The ions are frozen.", "program": "Our DFT code (PAW, 500 eV)", "known_error": "The permittivity was 5% too high on average, against 36 measured crystals. This inverse capacitance wasn't compared with measurements. A k-mesh twice as fine moved it by up to 0.3 m²/F on ten electrodes. VASP repeated it within 0.5 on five of the six stacks that had a value in both codes.", "errors_from_the_lines_bend_and_any_leak_alone": {"permittivity": 0.01, "inverse_capacitance_m2_per_F": 0.09}, "electronic_permittivity": 4.52, "inverse_interface_capacitance_m2_per_F": -2.7, "added_oxide_thickness_A": -0.9}, "bulk_crystal": {"method": "The dielectric response of the film's bulk crystal in r²SCAN+rVV10, along the film's normal, at 0 K and in a fixed cell", "program": "our DFT code", "known_error": "Against measurements, the electronic value was 5% too high on average (41 crystals). The static one was a median of 5% off (43), but up to 60% too high where a mode is soft, and over three times too high in rutile.", "pressure_at_this_lattice_GPa": 0.5, "static_permittivity": 16.7, "electronic_permittivity": 4.52}, "structure": {"about": "As relaxed above. The first 84 atoms are the film's.", "cell_in_the_plane_A": [[6.701, 0.0], [3.217, 6.506]], "symbols": "O O O Hf O Hf Hf O Hf O O O O O O Hf O Hf Hf O Hf O O O O O O Hf O Hf Hf O Hf O O O O O O Hf O Hf Hf O Hf O O O O O O Hf O Hf Hf O Hf O O O O O O Hf O Hf Hf O Hf O O O O O O Hf O Hf Hf O Hf O O O Ta Ta Ta Ta Ta Ta Ta Ta Ta Ta Ta Ta Ta Ta Ta Ta Ta Ta Ta Ta Ta Ta Ta Ta", "positions_A": "7.54 4.50 36.67; 4.59 3.65 36.24; 6.06 0.31 36.12; 2.59 4.59 35.79; 2.44 2.48 35.77; 4.43 1.71 35.51; 1.13 1.00 35.23; 3.06 0.12 35.50; 6.19 4.58 35.25; 6.38 2.44 34.73; 4.19 5.53 34.52; 8.12 4.68 34.18; 4.18 2.01 33.56; 1.42 1.28 33.18; 5.93 4.37 32.95; 6.14 2.20 32.63; 5.95 0.16 32.51; 4.42 5.74 32.40; 7.87 5.11 32.20; 3.12 4.21 32.06; 2.91 2.19 31.93; 3.16 0.02 31.64; 7.65 3.08 31.42; 4.84 2.31 31.06; 4.20 6.19 30.39; 8.12 5.38 30.02; 2.68 1.97 29.80; 6.14 6.29 29.50; 5.94 4.26 29.38; 7.88 3.38 29.23; 4.65 2.71 29.06; 6.59 1.82 28.92; 9.62 6.30 28.81; 3.16 4.12 28.49; 4.42 0.70 28.29; 4.85 6.40 27.91; 7.68 3.81 27.24; 4.90 2.99 26.87; 9.38 6.09 26.66; 2.92 3.90 26.35; 2.72 1.88 26.24; 4.67 0.99 26.10; 1.43 0.32 25.93; 6.59 5.94 25.78; 6.39 3.92 25.66; 6.64 1.73 25.36; 4.42 4.82 25.14; 8.33 4.02 24.77; 4.47 1.40 24.11; 1.68 0.60 23.73; 6.16 3.70 23.52; 6.41 1.51 23.22; 9.43 5.99 23.07; 4.67 5.10 22.94; 8.13 4.44 22.78; 3.37 3.55 22.65; 3.18 1.52 22.53; 6.64 5.84 22.20; 1.20 2.43 22.00; 5.11 1.64 21.65; 4.48 5.47 20.94; 8.38 4.71 20.58; 2.94 1.29 20.39; 6.40 5.62 20.04; 6.21 3.59 19.87; 1.44 2.70 19.82; 4.91 2.01 19.65; 6.84 1.14 19.56; 3.19 5.63 19.36; 3.42 3.42 19.08; 4.68 0.02 18.83; 5.15 5.84 18.43; 7.97 3.00 17.80; 5.07 2.22 17.49; 2.96 5.34 17.29; 3.14 3.17 16.95; 3.15 1.19 16.15; 5.08 0.25 16.64; 4.95 6.10 16.37; 6.92 5.19 16.28; 6.53 3.13 16.26; 7.06 1.13 16.16; 4.65 4.10 15.86; 2.03 3.61 15.24; 8.67 6.11 6.00; 7.03 4.48 7.44; 8.67 6.12 9.06; 7.01 4.45 10.78; 8.63 6.07 12.22; 7.31 4.74 14.05; 5.32 6.11 6.00; 3.68 4.48 7.44; 5.32 6.11 9.08; 3.72 4.45 10.78; 5.30 6.12 12.45; 3.62 4.51 14.00; 2.03 2.86 6.00; 7.09 1.23 7.44; 2.04 2.85 9.08; 7.10 1.26 10.79; 2.04 2.79 12.40; 6.72 0.90 14.05; 5.38 2.86 6.00; 3.74 1.23 7.44; 5.39 2.85 9.08; 3.70 1.25 10.78; 5.43 2.90 12.51; 3.79 1.15 14.02"}, "run_times": ["structure search with the learned potential PET-MAD and D3 (108 atoms): 321 s on 16 vCPUs (AMD EPYC).", "r²SCAN+rVV10 relaxation of the stack in our DFT code (108 atoms): 892 s on 16 vCPUs (AMD EPYC).", "r²SCAN+rVV10 gating of the stack with frozen ions in our DFT code (108 atoms): 1,204 s on 16 vCPUs (AMD EPYC).", "r²SCAN+rVV10 gating of the stack with relaxed ions in our DFT code (108 atoms): 2,261 s on 32 vCPUs (AMD EPYC).", "r²SCAN+rVV10 dielectric response of the bulk crystal in our DFT code (12 atoms): 84 s on 16 vCPUs (AMD EPYC)."]}